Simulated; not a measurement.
{"formula": "BaRh2B2", "space_group": "I4/mmm", "property": "electric field gradients and quadrupole couplings", "method": {"name": "r²SCAN", "program": "dft", "known_error": "In our tests on 74 crystals, 83 quadrupole couplings of various elements lay typically 10% from the measured ones, and within 25% four times in five, though small ones can be far off."}, "notes": ["The gradients are for atoms at rest. Vzz is the tensor's principal value of largest size. A coupling is the size of eQVzz/h, for the isotope's tabulated quadrupole moment Q (Stone, IAEA, INDC(NDS)-0833, 2021)."], "caution": "Some of these results are doubtful; see the notes after them.", "structure": {"cell": {"a": 3.908, "c": 11.454}, "sites": [["Ba", "2a", 0, 0, 0], ["Rh", "4d", 0, 0.5, 0.25], ["B", "4e", 0, 0, 0.3172]], "relaxed_in": "r²SCAN", "starting_structure": "a measured one from the Crystallography Open Database"}, "values": {"sites": {"Ba": {"Vzz_1e21_V_per_m2": -21.3, "asymmetry": 0.0, "isotope": "137Ba", "quadrupole_coupling_size_MHz": 122, "highest_NQR_line_MHz": 60.9}, "Rh": {"Vzz_1e21_V_per_m2": 9.4, "asymmetry": 0.0}, "B": {"Vzz_1e21_V_per_m2": 1.03, "asymmetry": 0.0, "Vzz_axis": "along c", "isotope": "11B", "quadrupole_coupling_size_MHz": 1.01, "highest_NQR_line_MHz": 0.505}}}, "ground_state": {"method": "r²SCAN", "program": "dft", "energy_above_hull_meV_per_atom": 0, "magnetic_order": "none"}, "notes_on_the_results": {"notes": ["By Löwdin's projections, B's p orbital along the axis of Vzz holds 0.75 electrons, and the two across it 0.83 each on average. These counts move charge from anions to cations, so they compare only between sites with like neighbours, and to about 0.03 electron. So small an imbalance says little about the gradient.", "At Ba and Rh, a coarser mesh of k-points may change the gradient by up to a quarter, or by 0.04 × 10²¹ V/m² where it is small.", "The remaining notes are on the crystal's structure and ground state.", "Learned potentials relaxed some other structures of this formula and put them higher, and DFT didn't calculate them, so one may still be lower."]}, "run_times": {"this_property": ["r²SCAN single point with electric field gradients, 2 runs (5 atoms): 7 s (2,048 k-points) and 11 s (4,608 k-points) on 4 vCPUs (AMD EPYC).", "r²SCAN single point (5 atoms, 972 k-points): 5 s on 4 vCPUs (AMD EPYC).", "Together these used 92 vCPU-seconds."]}}